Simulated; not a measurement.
{"formula": "FrKPo4", "space_group": "P4/mmm", "property": "electric field gradients and quadrupole couplings", "method": {"name": "r²SCAN+rVV10", "program": "dft", "known_error": "In our tests on 74 crystals, 83 quadrupole couplings of various elements lay typically 10% from the measured ones, and within 25% four times in five, though small ones can be far off."}, "notes": ["The gradients are for atoms at rest. Vzz is the tensor's principal value of largest size. A coupling is the size of eQVzz/h, for the isotope's tabulated quadrupole moment Q (Stone, IAEA, INDC(NDS)-0833, 2021).", "Spin–orbit coupling is left out, which can move the gradients at and beside Po. In our tests it moved some heavy elements' by next to nothing, and Bi's in Bi₂Se₃ by over half.", "We haven't compared a gradient at Fr and Po with measurement, so the known error doesn't cover it.", "The remaining notes are on the crystal's structure and ground state.", "Nearly all the compounds of Fr and Po from which the hull is built are copies of like elements' compounds, so a missing competing phase is likelier than usual."], "caution": "Some of these results are doubtful; see the notes after them.", "structure": {"cell": {"a": 4.687, "c": 12.232}, "sites": [["Fr", "1a", 0, 0, 0], ["K", "1d", 0.5, 0.5, 0.5], ["Po", "4i", 0, 0.5, 0.2681]], "relaxed_in": "r²SCAN+rVV10", "starting_structure": "a guess, made by putting other elements into another crystal's structure, with its cell estimated from like compounds, by learned potentials and a fit to DFT's volumes"}, "values": {"sites": {"Fr": {"Vzz_1e21_V_per_m2": -24.8, "asymmetry": 0.0}, "K": {"Vzz_1e21_V_per_m2": -1.12, "asymmetry": 0.0, "Vzz_axis": "along c", "isotope": "39K", "quadrupole_coupling_size_MHz": 1.63, "highest_NQR_line_MHz": 0.816}, "Po": {"Vzz_1e21_V_per_m2": -151, "asymmetry": 0.01}}}, "ground_state": {"method": "r²SCAN+rVV10", "program": "dft", "energy_above_hull_meV_per_atom": 46, "magnetic_order": "none"}, "notes_on_the_results": {"notes": ["At Fr and Po, a coarser mesh of k-points may change the gradient by up to a quarter, or by 0.04 × 10²¹ V/m² where it is small.", "The remaining notes are on the crystal's structure and ground state.", "Spin–orbit coupling takes the ground state's density of states at the Fermi level from 0.32 to 0.39 per eV per atom."]}, "run_times": {"this_property": ["r²SCAN+rVV10 single point with electric field gradients (6 atoms, 1,568 k-points): 18 s on 16 vCPUs (Intel Xeon).", "r²SCAN+rVV10 single point with electric field gradients (6 atoms, 726 k-points): 53 s on 4 vCPUs (Intel Xeon).", "Together these used 8.3 vCPU-minutes."]}}